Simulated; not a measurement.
{"formula": "CaYSbO", "space_group": "P4/nmm", "property": "relaxed structure and formation energy", "method": {"name": "r²SCAN", "program": "dft", "known_error": "On compounds other than oxides and halides in our tests, it missed measured formation enthalpies by 0.06 eV per atom and volumes by 1.6% on average. Its competing phases and elements may have used any of our builds. Put on one zero, their energies agreed within 0.13 meV per atom in nine of ten, but about one magnetic run in fifty ended in another state."}, "notes": ["A learned potential took the relaxation's first steps, and DFT finished it. No distortion of lower symmetry was looked for, except any that an order of spins or orbitals brings, so the crystal may be unstable against one.", "The values with spin–orbit coupling rest on a further run, with no atom moved. All the others leave it out.", "The hull is built from a list of measured and predicted phases of these elements, in the same method. Most of those were relaxed by a learned potential and then loosely by DFT, which in a few left the potential's cell as it was.", "In our tests the cohesive energies of 22 transition metals missed by 0.4 eV per atom on average, and a compound carries its elements' errors in proportion.", "The formation energy is relative to fcc Ca, hcp Y (ferromagnetic in r²SCAN, unlike the real metal; the moments lower that metal by about 40 meV per Y atom), rhombohedral Sb and O₂ molecules.", "Our list of phases has no other structure of this formula, so none was compared."], "caution": "Some of these results are doubtful; see the notes after them.", "values": {"formation_energy_eV_per_atom": -2.299, "energy_above_hull_meV_per_atom": 75, "cohesive_energy_eV_per_atom": 5.2, "band_gap_eV": 0.0, "states_at_fermi_level_per_eV_per_atom": 0.1, "unenhanced_sommerfeld_coefficient_mJ_per_K2_per_mol_of_atoms": 0.23, "density_g_per_cm3": 4.92, "volume_Å3_per_atom": 22.5, "magnetic_order": "none", "formation_energy_with_spin_orbit_eV_per_atom": -2.299, "band_gap_with_spin_orbit_eV": 0.0, "states_at_fermi_level_with_spin_orbit_per_eV_per_atom": 0.07, "dimensions_of_bonding": 3, "is_polar": false, "nearest_neighbours_Å": {"Ca–O": 2.35, "Y–O": 2.35, "Sb–O": 3.17}, "neighbours": {"Ca": "1 O at 2.35 Å and 5 Sb (4 at 3.23 and 1 at 3.26 Å)", "Y": "4 O at 2.35 Å, 4 Y at 3.20 Å and 4 Sb at 3.40 Å", "Sb": "1 O at 3.17 Å, 5 Ca (4 at 3.23 and 1 at 3.26 Å) and 4 Y at 3.40 Å [4 more O at 3.73 Å]", "O": "4 Y at 2.35 Å, 1 Ca at 2.35 Å and 1 Sb at 3.17 Å [OY₄Ca square pyramid]"}, "shortest_distances_of_other_pairs_Å": {"Ca–Y": 3.74}, "lowest_mixture_of_other_formulas": [{"formula": "Ca4Sb2O", "space_group": "I4/mmm", "share_of_atoms": 0.438, "formation_energy_eV_per_atom": -1.861, "structure_is_from": "the Materials Project"}, {"formula": "Y2O3", "space_group": "Ia-3", "share_of_atoms": 0.312, "formation_energy_eV_per_atom": -3.871, "structure_is_from": "the Materials Project"}, {"formula": "YSb", "space_group": "Fm-3m", "share_of_atoms": 0.25, "formation_energy_eV_per_atom": -1.399, "structure_is_from": "the Materials Project"}], "energy_above_that_mixture_meV_per_atom": 75}, "structure": {"origin_choice": 2, "cell": {"a": 4.527, "c": 8.782}, "sites": [["Ca", "2c", 0.25, 0.25, 0.3392], ["Y", "2a", 0.75, 0.25, 0], ["Sb", "2c", 0.25, 0.25, 0.7104], ["O", "2c", 0.25, 0.25, 0.0711]], "relaxed_in": "r²SCAN", "before_relaxation": {"source": "a calculated one from the Alexandria database", "space_group": "P4/nmm", "origin_choice": 2, "cell": {"a": 4.558, "c": 8.812}, "sites": [["Ca", "2c", 0.25, 0.25, 0.3389], ["Y", "2a", 0.75, 0.25, 0], ["Sb", "2c", 0.25, 0.25, 0.7099], ["O", "2c", 0.25, 0.25, 0.0712]]}}, "notes_on_the_results": {"notes": ["The states at the Fermi level are averaged over about 0.1 eV. Its bands overlap so little that this average may be what gives it most of them, so they and the Sommerfeld coefficient are only rough.", "Through its 4 O, Y shares edges with 4 Y, and corners with 4 Y (Y–O–Y 149°). That count leaves out Ca and Sb.", "No moments survive from a start with parallel spins.", "It has no gap, as the valence and conduction bands overlap, by at least 0.18 eV.", "With spin–orbit coupling any gap is at most 0.05 eV.", "Its bands, in r²SCAN, touch or overlap only slightly, and that functional can close a real gap."]}, "run_times": {"relaxation_and_ground_state": ["The learned potential PET-MAD, first guess at the structure, which DFT may not use (8 atoms): 16 s on 4 vCPUs (AMD EPYC).", "r²SCAN single point, 4 runs (8 atoms): from 8 s (75 k-points, spin-polarised) to 16 s (486 k-points) on 4 vCPUs (Intel Xeon), summing to 42 s.", "r²SCAN relaxation (8 atoms, 192 k-points, 5 steps): 16 s on 4 vCPUs (Intel Xeon).", "r²SCAN single point with band energies, 3 runs (8 atoms, 294 k-points): from 12 s (bands at 11 k-points) to 18 s (bands at 126 k-points) on 4 vCPUs (Intel Xeon), summing to 43 s.", "r²SCAN single point with band energies (8 atoms, 294 k-points, bands at 370 k-points): 9 s on 16 vCPUs (Intel Xeon).", "r²SCAN single point with density of states (8 atoms, 128 k-points, 1,024-point k-mesh for the density of states): 18 s on 4 vCPUs (Intel Xeon).", "r²SCAN+SOC single point with density of states (8 atoms, 128 k-points, 1,024-point k-mesh for the density of states): 77 s on 16 vCPUs (Intel Xeon).", "r²SCAN+SOC single point with band energies (8 atoms, 128 k-points, bands at 13 k-points): 9 s on 16 vCPUs (Intel Xeon).", "Together these used 34 vCPU-minutes."]}}